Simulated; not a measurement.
{"formula": "K3La3PtO8", "space_group": "R-3m", "property": "spin–orbit splittings at the band edges", "method": {"name": "r²SCAN with spin–orbit coupling", "program": "dft", "known_error": "In our tests on 11 semiconductors with no atom heavier than tellurium, r²SCAN's split-off energies were typically 5% under the measured ones (in Carrier and Wei, arXiv:cond-mat/0403409), while its gaps are usually too narrow, and its spin splittings have had only one test against measurement (Sakano et al., arXiv:1205.3005)."}, "notes": ["The bands, and so the gap, were made self-consistent with spin–orbit coupling, with no atom moved.", "The crystal has an inversion, which with time reversal keeps every level twofold, so no band's spins are split.", "Coordinates of k are in the reciprocal axes of the conventional cell.", "The remaining notes are on the crystal's structure and ground state.", "In our tests on compounds of Rh, Ir, Pd, Pt or Au with oxygen or a halogen, the gap in r²SCAN was typically 30 to 50% narrower than HSE06's, which may itself be too wide.", "With spin–orbit coupling a gap in r²SCAN is usually too narrow, so it needn't be nearer the real one than the gap without."], "values": {"r²SCAN_gap_without_the_coupling_eV": 1.87, "r²SCAN_gap_with_the_coupling_eV": 1.76, "valence_top_at": "zone-boundary point k = (0, 0.5, 1)", "conduction_bottom_at": "zone-boundary point k = (0, 0.5, 1)", "valence_spin_splitting_meV": 0, "valence_spin_splitting_coefficient_α_eV_Å": 0, "conduction_spin_splitting_meV": 0, "conduction_spin_splitting_coefficient_α_eV_Å": 0}, "structure": {"cell": {"a": 7.146, "c": 18.568}, "sites": [["K", "9d", 0.5, 0, 0.5], ["La", "9e", 0.5, 0, 0], ["Pt", "3a", 0, 0, 0], ["O", "6c", 0, 0, 0.2689], ["O", "18h", 0.1459, 0.8541, 0.0588]], "relaxed_in": "r²SCAN", "starting_structure": "a calculated one from the Alexandria database"}, "ground_state": {"method": "r²SCAN", "program": "dft", "energy_above_hull_meV_per_atom": 91, "magnetic_order": "none"}, "notes_on_the_results": {"notes": ["Without the coupling, neither edge is a threefold level that lies clear of the other bands, so no split-off energy is given."]}, "run_times": {"this_property": ["r²SCAN+SOC single point with band energies (15 atoms, 50 k-points, with a search for the band edges over many further k-points): 20 s on 16 vCPUs (Intel Xeon)."]}}